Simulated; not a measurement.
{"material": "P6₄22 TaSi₂(0001) on P6₃/mmc Mo₂GaC(0001)", "family": "joints between two conductors", "design": {"substrate": "Mo2GaC", "film": "TaSi2", "fit": 1}, "method": "One abrupt interface between two stoichiometric slabs in vacuum, at 0 K, with the film strained to the substrate. Indices are on the axes of each space group's standard setting. Each crystal was relaxed beforehand in r²SCAN+rVV10 in VASP. The learned potential PET-MAD ranked its faces and endings, and with D3 chose the arrangement, and but for magnetic metals and some other magnets set the film's thinning and inner displacements and each slab's far face, which DFT holds as they are. r²SCAN+rVV10 in our DFT code (PAW, 480 eV, dipole correction) relaxed up to 6 Å on each side of the interface, and the same atoms of each slab alone, for up to three pairs of endings. The values are those of the pair with the highest work of separation less the cost of its two cuts, which is the potential's less what the bare slabs gain in DFT.", "check_against_measurements": {"summary": "The works were compared with published values for 30 pairs. The 6 pairs of solid elements, whose values rest on estimated surface energies, were 0.27 J/m² off (root mean square), but the 24 of a metal on a carbide, nitride or boride, mostly measured as liquid drops and then raised by 28% (the median by which the solid metals' calculated surface energies exceed their liquids' measured surface tensions), were 1.3 J/m² too high on average, and their differences hardly beat predicting none (1.15 against 1.26 J/m²). The work functions of 41 faces, nearly all of elements, were 0.31 eV off, and 0.11 eV too low on average. Works between other compounds, and the distance, are unchecked. About a fifth of the library was added after this comparison: most of its magnets, ordered alloys and semimetals, every crystal of over 24 atoms, and those with Pr, Nd or a noble gas.", "properties": {"work of separation": {"bar": "missed, with an error in a change of 1.18 J/m², against a bar of 0.45 and 1.44 for predicting no change", "least_change_taken_as_resolved": "1.45 J/m²"}, "contact potential": {"bar": "missed, with an error in a change of 0.41 eV, against a bar of 0.30 and 0.82 for predicting no change", "least_change_taken_as_resolved": "0.45 eV"}}}, "warnings": ["Nothing tests how far the two crystals would react in time, or whether this interface could be grown. Other faces, endings or oxygen contents can give very different values."], "substrate": {"formula": "Mo2GaC", "space_group": "P6_3/mmc", "lattice_lengths_A": [3.046, 3.046, 13.104], "face": "(0001)", "cells_in_the_ending": 1, "outer_planes_before_relaxing": "Mo, C at 1.2 Å, Mo at 2.3 Å", "on_the_relaxed_bare_face": "each element's outermost atom lies at a depth of 0.0 Å for Mo, 1.1 Å for C and 4.4 Å for Ga", "bare_work_function_eV": 4.75}, "film": {"formula": "TaSi2", "space_group": "P6_422", "lattice_lengths_A": [4.767, 4.767, 6.553], "face": "(0001)", "cells_in_the_ending": 1, "outer_planes_before_relaxing": "TaSi₂, TaSi₂ at 2.2 Å", "on_the_relaxed_bare_face": "each element's outermost atom lies at a depth of 0.0 Å for Si and 0.2 Å for Ta", "note": "The lattice lengths are the unstrained crystal's, and the bare levels the strained film's.", "bare_work_function_eV": 4.24}, "fit": "3 cells of TaSi₂(0001) on 7 of Mo₂GaC(0001), with [01-10] along [5-4-10], in 56.3 Å² and 110 atoms; the film is strained by −2.4% and −2.4% in the plane and +1.1% along its normal", "values": {"work_of_separation_J_per_m2": 5.2, "shortest_distance_across_A": 2.47, "contact_potential_eV": -0.51}, "standard_errors": {}, "definitions": {"work_of_separation_J_per_m2": "The energy to part the interface into two relaxed slabs, with the film still strained.", "shortest_distance_across_A": "The shortest distance between an atom of the substrate and one of the film.", "contact_potential_eV": "The film's work function less the substrate's, on the bare faces that join."}, "search": ["the learned potential PET-MAD, with D3's dispersion, relaxed 32 placings of 2 pairs of endings, and has a work of separation of 5.69 J/m² for this one", "Mo₂GaC ends, before relaxing and in one cell of its face, in Mo, C at 1.2 Å, Mo at 2.3 Å", "TaSi₂ ends, before relaxing and in one cell of its face, in TaSi₂, TaSi₂ at 2.2 Å", "TaSi₂ is chiral, and the search may have laid it in either hand"], "other_endings": [], "bonding": "shortest distance across 2.47 Å (Si–Mo, the film's atom first); contacts within 1.17 times their covalent radii and 0.7 Å of both atoms' shortest: Si–Mo 23.1 per nm² at 2.47–3.09 Å, Ta–Mo 10.7 per nm² at 2.67–3.12 Å", "structure": {"cell_A": [[-1.523, 7.914, 0.0], [-6.092, -5.276, 0.0], [0.0, 0.0, 38.4]], "symbols": "Ga Mo C Mo Ga Mo C Mo Ga Mo C Mo Ga Mo C Mo Ga Mo C Mo Ga Mo C Mo Ga Mo C Mo Ga Mo C Mo Ga Mo C Mo Ga Mo C Mo Ga Mo C Mo Ga Mo C Mo Ga Mo C Mo Ga Mo C Mo Ta Si Si Ta Si Si Ta Si Si Ta Si Si Ta Si Si Ta Si Si Ta Si Si Ta Si Si Ta Si Si Ta Si Si Ta Si Si Ta Si Si Ta Si Si Ta Si Si Ta Si Si Ta Si Si Ta Si Si Ta Si Si", "substrate_atoms": 56, "positions_from_the_learned_potential_A": [[-4.57, -0.88, 7.06], [-3.04, -1.75, 9.15], [-4.57, -2.63, 10.31], [-4.57, -0.87, 11.49], [-3.05, -1.76, 13.59], [-4.53, -0.91, 15.66], [-4.59, -2.63, 16.85], [-3.11, -1.84, 18.15], [-6.09, 1.76, 7.06], [-4.57, 0.89, 9.15], [-6.09, 0.0, 10.31], [-6.09, 1.76, 11.49], [-4.57, 0.88, 13.59], [-6.06, 1.79, 15.66], [-6.08, 0.0, 16.71], [-4.6, 0.81, 18.0], [-3.04, 1.76, 7.06], [-1.52, 0.89, 9.15], [-3.05, 0.0, 10.31], [-3.04, 1.76, 11.49], [-1.52, 0.88, 13.59], [-3.03, 1.74, 15.72], [-3.04, -0.04, 16.94], [-1.52, 0.87, 18.07], [-4.57, 4.4, 7.06], [-3.04, 3.52, 9.15], [-4.57, 2.64, 10.31], [-4.57, 4.4, 11.49], [-3.05, 3.52, 13.59], [-4.55, 4.4, 15.69], [-4.54, 2.61, 16.87], [-3.09, 3.61, 18.13], [-6.09, -3.51, 7.06], [-6.09, 3.52, 9.15], [-6.09, -5.27, 10.31], [-6.09, -3.51, 11.49], [-6.09, 3.52, 13.59], [-6.12, -3.52, 15.72], [-6.08, -5.27, 16.9], [-6.03, 3.52, 18.03], [-1.52, 4.4, 7.06], [-6.09, -1.75, 9.15], [-1.52, 2.64, 10.31], [-1.52, 4.4, 11.49], [-6.09, -1.76, 13.59], [-1.57, 4.38, 15.67], [-1.56, 2.65, 16.93], [-6.13, -1.69, 17.98], [-1.52, -0.88, 7.06], [-1.52, 6.16, 9.15], [-3.05, 5.28, 10.31], [-1.52, -0.87, 11.49], [-1.52, 6.16, 13.59], [-1.53, -0.86, 15.71], [-3.05, 5.31, 16.88], [-1.45, 6.14, 17.97], [-0.25, 0.45, 31.24], [-4.32, -3.03, 31.34], [-2.26, -1.34, 31.34], [-2.53, 0.01, 29.11], [-1.46, 7.02, 29.11], [-0.55, 1.79, 29.11], [-2.53, 6.16, 26.93], [-6.59, 2.59, 26.93], [-1.52, 0.94, 26.93], [-0.25, 0.45, 24.73], [-4.27, -3.04, 24.72], [-2.32, -1.36, 24.74], [-2.56, 0.0, 22.59], [-1.48, 7.02, 22.54], [-0.54, 1.81, 22.59], [-2.6, 6.16, 20.37], [-6.65, 2.54, 20.24], [-1.46, 0.89, 20.55], [-3.29, 3.97, 31.24], [-1.27, 5.76, 31.34], [-5.31, 2.17, 31.34], [-5.57, 3.53, 29.11], [-2.98, 2.63, 29.11], [-3.6, 5.31, 29.11], [-4.05, 1.77, 26.93], [-2.02, 3.47, 26.93], [-4.56, 4.46, 26.93], [-3.29, 3.97, 24.73], [-1.22, 5.77, 24.72], [-5.36, 2.18, 24.71], [-5.58, 3.53, 22.49], [-2.97, 2.65, 22.54], [-3.6, 5.29, 22.54], [-4.02, 1.83, 20.39], [-1.87, 3.44, 20.26], [-4.55, 4.39, 20.2], [-4.81, -0.43, 31.24], [-2.8, 1.36, 31.34], [-0.74, 3.05, 31.34], [-1.0, 4.41, 29.11], [-4.5, -1.77, 29.11], [-5.12, 0.91, 29.11], [-5.58, -2.63, 26.93], [-3.54, -0.93, 26.93], [-6.09, 0.06, 26.93], [-4.81, -0.43, 24.73], [-2.74, 1.38, 24.74], [-0.8, 3.07, 24.74], [-1.0, 4.42, 22.5], [-4.51, -1.76, 22.53], [-5.14, 0.91, 22.53], [-5.51, -2.72, 20.37], [-3.64, -0.76, 20.32], [-6.11, -0.02, 20.1]], "relaxed_positions_A": [[-4.57, -0.88, 7.06], [-3.04, -1.75, 9.15], [-4.57, -2.63, 10.31], [-4.57, -0.87, 11.49], [-3.05, -1.76, 13.59], [-4.53, -0.91, 15.65], [-4.58, -2.63, 16.89], [-3.11, -1.81, 18.18], [-6.09, 1.76, 7.06], [-4.57, 0.89, 9.15], [-6.09, 0.0, 10.31], [-6.09, 1.76, 11.49], [-4.57, 0.88, 13.59], [-6.06, 1.79, 15.66], [-6.08, -0.0, 16.69], [-4.6, 0.81, 17.98], [-3.04, 1.76, 7.06], [-1.52, 0.89, 9.15], [-3.05, 0.0, 10.31], [-3.04, 1.76, 11.49], [-1.52, 0.88, 13.59], [-3.02, 1.8, 15.73], [-3.04, -0.01, 16.89], [-1.53, 0.85, 18.04], [-4.57, 4.4, 7.06], [-3.04, 3.52, 9.15], [-4.57, 2.64, 10.31], [-4.57, 4.4, 11.49], [-3.05, 3.52, 13.59], [-4.54, 4.42, 15.7], [-4.54, 2.62, 16.88], [-3.06, 3.63, 18.15], [-6.09, -3.51, 7.06], [-6.09, 3.52, 9.15], [-6.09, -5.27, 10.31], [-6.09, -3.51, 11.49], [-6.09, 3.52, 13.59], [-6.09, -3.5, 15.72], [-6.08, -5.27, 16.87], [-6.03, 3.49, 18.04], [-1.52, 4.4, 7.06], [-6.09, -1.75, 9.15], [-1.52, 2.64, 10.31], [-1.52, 4.4, 11.49], [-6.09, -1.76, 13.59], [-1.56, 4.39, 15.65], [-1.54, 2.65, 16.95], [-6.13, -1.66, 18.0], [-1.52, -0.88, 7.06], [-1.52, 6.16, 9.15], [-3.05, 5.28, 10.31], [-1.52, -0.87, 11.49], [-1.52, 6.16, 13.59], [-1.54, -0.86, 15.71], [-3.04, 5.31, 16.9], [-1.45, 6.14, 17.97], [-0.2, 0.52, 31.32], [-4.27, -2.96, 31.42], [-2.22, -1.27, 31.41], [-2.48, 0.08, 29.19], [-1.41, 7.09, 29.19], [-0.51, 1.86, 29.19], [-2.49, 6.23, 27.0], [-6.54, 2.66, 27.0], [-1.47, 1.01, 27.0], [-0.2, 0.52, 24.79], [-4.23, -2.96, 24.77], [-2.26, -1.29, 24.78], [-2.5, 0.07, 22.6], [-1.42, 7.09, 22.58], [-0.5, 1.88, 22.62], [-2.55, 6.24, 20.41], [-6.59, 2.63, 20.33], [-1.43, 0.99, 20.51], [-3.25, 4.03, 31.32], [-1.23, 5.83, 31.42], [-5.26, 2.24, 31.41], [-5.53, 3.6, 29.19], [-2.93, 2.7, 29.19], [-3.55, 5.38, 29.19], [-4.01, 1.84, 27.0], [-1.97, 3.54, 27.0], [-4.52, 4.53, 27.0], [-3.25, 4.04, 24.78], [-1.18, 5.83, 24.77], [-5.3, 2.24, 24.76], [-5.52, 3.61, 22.56], [-2.92, 2.71, 22.55], [-3.56, 5.36, 22.56], [-3.99, 1.86, 20.38], [-1.84, 3.51, 20.3], [-4.54, 4.42, 20.2], [-4.77, -0.36, 31.32], [-2.75, 1.43, 31.42], [-0.69, 3.12, 31.41], [-0.96, 4.48, 29.19], [-4.46, -1.7, 29.19], [-5.08, 0.98, 29.19], [-5.53, -2.56, 27.0], [-3.49, -0.86, 27.0], [-6.04, 0.13, 27.0], [-4.76, -0.36, 24.79], [-2.71, 1.45, 24.78], [-0.74, 3.13, 24.78], [-0.97, 4.5, 22.55], [-4.45, -1.69, 22.56], [-5.1, 0.99, 22.56], [-5.49, -2.64, 20.41], [-3.6, -0.7, 20.34], [-6.08, 0.05, 20.11]], "largest_force_eV_per_A": 0.071}, "run_times": ["structure search with the learned potential PET-MAD and D3 (110 atoms): 137 s on 16 vCPUs (AMD EPYC).", "r²SCAN+rVV10 relaxation of a slab in our DFT code, 3 runs (54 to 110 atoms): 51 to 154 s each on 16 vCPUs (AMD EPYC, Intel Xeon).", "r²SCAN+rVV10 single point of a slab in our DFT code, 3 runs (54 to 110 atoms): 28 to 475 s each on 16 vCPUs (AMD EPYC, Intel Xeon)."]}